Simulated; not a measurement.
{"material": "amorphous Hf₇₀Al₂₃Si₇ oxide", "family": "amorphous high-κ oxides", "design": {"base": "Hf", "second": "Al", "second_percent": 23, "third": "Si", "third_percent": 7, "fourth": null, "fourth_percent": 0, "nitrogen": 0}, "nominal_atomic_percent": {"Al": 7.97, "Hf": 24.26, "O": 65.34, "Si": 2.43}, "method": "One cell of this glass, which learned potentials quenched from the melt and DFT then relaxed. One cell's values scatter about the glass's. Springs kept the hot anions from pairing. So fast a quench leaves more disorder than a real glass has, and the composition may really crystallise or unmix. VASP then calculated the cells in r²SCAN+rVV10 at one k-point, without spin. A cell counts as relaxed if no force is over 0.15 eV/Å. A learned potential proposes how the ions follow a strain or a field, and directions in which it slides are pinned. That can leave one cell's modulus a fifth too high. The moduli are Voigt's averages, an upper bound. Neighbours are counted within 1.32 times the cation's usual distance to its three nearest anions, and their means are over the cations. The mean bond length averages each kind of bond's median. The formation energy is from the elements' crystals and molecules, whose runs had their own cutoff and k-meshes, with no correction. The electrons' responses are plain r²SCAN's. The spectrum is of independent electrons on a finer mesh, with the empty bands raised by HSE06's shift. Tauc's line is fitted where α is 30,000 to 200,000 per cm, and no gap is given where it ends well below the cells' lowest transitions. The index is at 633 nm, from ε∞ in a finite field, with that spectrum's dispersion.", "check_against_measurements": {"summary": "Against measurements on dense films and bulk glasses of oxides and oxynitrides, this method's mean error, and its root-mean-square error in a change, were: density 1% low and 5% (45 cases); Young's modulus 18% low and 21% (29 cases); index 1% high and 3% (34 cases); dielectric constant κ 3% low and 37% (76 cases); Tauc gap 13% low and 23% (31 cases, and 1 with no value). Over amorphous materials of all sorts, they were 1% high and 2% for 50 bond lengths, and 1% high and 13% for 53 coordination numbers. No formation energy or thermal conductivity was compared.", "properties": {"density": {"bar": "met", "least_change_taken_as_resolved": "12%"}, "Young's modulus": {"bar": "missed, with an error in a change of 21% (23% among films), against a bar of 11% and 64% for predicting no change", "least_change_taken_as_resolved": "26%"}, "refractive index": {"bar": "missed, with an error in a change of 4.1% among films, against a bar of 3.5% and 19% for predicting no change", "least_change_taken_as_resolved": "7%"}, "dielectric constant κ": {"bar": "missed, with an error in a change of 37% (45% among films), against a bar of 15% and 90% for predicting no change", "least_change_taken_as_resolved": "57%"}, "Tauc gap": {"bar": "missed, with an error in a change of 23%, against a bar of 9% and 39% for predicting no change", "least_change_taken_as_resolved": "26%"}, "mean bond length": {"bar": "missed, with an error in a change of 2.7% among films, against a bar of 2% and 22% for predicting no change", "least_change_taken_as_resolved": "4%"}, "mean coordination number": {"bar": "missed, with an error in a change of 13% (15% among films), against a bar of 10% and 69% for predicting no change", "least_change_taken_as_resolved": "17%"}}}, "atoms_in_the_cell": {"Al": 8, "Hf": 24, "O": 66, "Si": 3}, "density_g_per_cm3": 7.736, "youngs_modulus_gpa": 119.04, "mean_coordination": 5.743, "mean_bond_length_angstrom": 2.029, "formation_energy_ev_per_atom": -3.521, "static_dielectric_constant": 15.259, "refractive_index": 1.973, "tauc_gap_ev": 5.537, "bulk_modulus_gpa": 137.033, "shear_modulus_gpa": 43.919, "electronic_dielectric_constant": 3.791, "hse06_gap_between_levels_at_gamma_ev": 5.06, "failures": [], "structure_from_the_learned_potential": {"cubic_cell_side_angstrom": 10.663, "positions_angstrom": {"Al": [[2.14, 1.703, 4.725], [10.5, 2.206, 10.087], [8.127, 1.345, 2.605], [10.617, 7.648, 6.908], [2.205, 8.578, 8.391], [9.521, 5.552, 4.944], [8.992, 2.292, 5.033], [10.42, 9.564, 9.529]], "Hf": [[9.208, 5.441, 8.829], [0.225, 0.514, 2.362], [4.396, 7.332, 6.875], [1.633, 1.396, 7.605], [2.231, 9.054, 4.884], [4.928, 0.749, 1.672], [5.584, 1.753, 4.891], [6.098, 3.83, 1.725], [3.814, 3.021, 9.46], [0.709, 6.442, 2.67], [6.015, 8.915, 4.221], [8.162, 7.649, 1.197], [0.739, 4.129, 6.794], [8.421, 2.108, 8.432], [9.428, 4.324, 1.257], [7.952, 10.023, 6.855], [1.9, 6.017, 9.947], [3.137, 8.223, 1.424], [5.149, 10.586, 8.279], [1.924, 3.292, 1.455], [7.526, 10.297, 10.287], [3.454, 4.593, 4.415], [9.325, 8.818, 3.96], [2.582, 0.19, 10.423]], "O": [[5.025, 3.745, 8.137], [6.743, 1.228, 8.884], [6.754, 9.401, 8.503], [6.038, 5.913, 7.247], [5.148, 2.473, 2.826], [6.71, 5.95, 1.446], [9.065, 8.953, 10.518], [3.499, 1.139, 8.569], [6.693, 8.806, 0.686], [7.952, 3.12, 1.879], [3.42, 1.943, 0.771], [0.654, 10.435, 0.475], [2.238, 4.724, 2.809], [2.868, 4.401, 10.544], [8.923, 6.004, 0.083], [6.909, 0.802, 1.358], [9.248, 3.618, 9.898], [9.05, 1.181, 10.23], [5.82, 0.403, 6.394], [9.438, 8.744, 6.15], [3.856, 9.126, 7.772], [2.365, 3.31, 7.776], [9.232, 10.324, 8.349], [0.383, 7.959, 8.718], [0.908, 2.227, 5.854], [0.016, 2.518, 1.218], [0.647, 4.936, 0.944], [4.882, 5.173, 2.873], [5.458, 3.343, 0.035], [7.582, 7.97, 3.211], [2.242, 7.746, 3.252], [0.54, 5.074, 8.84], [9.708, 5.144, 3.1], [1.341, 10.271, 8.625], [1.813, 1.796, 3.008], [8.219, 7.004, 7.995], [1.496, 7.187, 0.879], [9.03, 10.388, 2.436], [4.192, 6.645, 0.707], [10.515, 7.074, 4.545], [1.709, 4.877, 5.327], [10.207, 5.908, 6.801], [9.953, 7.817, 2.199], [5.258, 0.018, 3.61], [10.501, 2.292, 8.173], [6.102, 3.534, 5.795], [9.585, 3.86, 5.573], [4.867, 0.006, 10.381], [3.638, 2.636, 4.965], [7.729, 9.912, 4.785], [1.581, 2.0, 9.903], [2.445, 0.256, 5.708], [6.428, 8.122, 6.241], [7.92, 6.135, 5.372], [4.085, 6.001, 5.542], [2.76, 8.828, 10.144], [7.72, 4.082, 7.916], [2.971, 6.792, 8.373], [1.635, 8.207, 6.543], [4.97, 7.892, 2.692], [7.413, 1.934, 4.153], [3.181, 10.211, 1.742], [4.169, 8.596, 5.196], [8.5, 1.381, 6.506], [0.588, 9.871, 3.864], [9.744, 1.793, 3.521]], "Si": [[5.237, 6.483, 1.93], [7.334, 6.814, 6.672], [6.202, 4.241, 7.222]]}}, "structure_relaxed_by_dft": {"cubic_cell_side_angstrom": 10.658, "positions_angstrom": {"Al": [[2.128, 1.709, 4.718], [10.494, 2.21, 10.082], [8.119, 1.347, 2.607], [10.615, 7.636, 6.897], [2.202, 8.566, 8.385], [9.524, 5.541, 4.941], [8.972, 2.293, 5.029], [10.413, 9.57, 9.517]], "Hf": [[9.198, 5.435, 8.828], [0.219, 0.508, 2.352], [4.398, 7.333, 6.883], [1.634, 1.394, 7.597], [2.241, 9.052, 4.883], [4.916, 0.766, 1.666], [5.563, 1.751, 4.885], [6.1, 3.837, 1.745], [3.801, 3.016, 9.459], [0.73, 6.428, 2.684], [6.02, 8.929, 4.221], [8.175, 7.652, 1.192], [0.734, 4.121, 6.794], [8.427, 2.097, 8.426], [9.423, 4.326, 1.26], [7.941, 10.02, 6.846], [1.882, 6.025, 9.944], [3.14, 8.217, 1.427], [5.15, 10.578, 8.273], [1.925, 3.297, 1.453], [7.519, 10.299, 10.296], [3.469, 4.587, 4.418], [9.331, 8.806, 3.963], [2.584, 0.182, 10.409]], "O": [[5.028, 3.761, 8.156], [6.742, 1.221, 8.878], [6.752, 9.394, 8.508], [6.034, 5.918, 7.22], [5.122, 2.49, 2.831], [6.725, 5.952, 1.452], [9.064, 8.95, 10.504], [3.5, 1.131, 8.571], [6.689, 8.807, 0.692], [7.952, 3.114, 1.882], [3.4, 1.939, 0.757], [0.653, 10.418, 0.465], [2.265, 4.726, 2.799], [2.845, 4.398, 10.523], [8.933, 6.009, 0.08], [6.9, 0.808, 1.364], [9.242, 3.616, 9.896], [9.059, 1.167, 10.231], [5.819, 0.397, 6.386], [9.431, 8.734, 6.152], [3.849, 9.122, 7.779], [2.369, 3.301, 7.769], [9.229, 10.338, 8.334], [0.386, 7.943, 8.715], [0.901, 2.222, 5.855], [0.017, 2.518, 1.217], [0.644, 4.936, 0.952], [4.902, 5.19, 2.902], [5.441, 3.317, 0.067], [7.583, 7.975, 3.208], [2.252, 7.744, 3.26], [0.537, 5.057, 8.839], [9.721, 5.132, 3.111], [1.342, 10.255, 8.613], [1.808, 1.792, 3.001], [8.215, 6.992, 7.986], [1.502, 7.175, 0.898], [9.019, 10.379, 2.406], [4.197, 6.632, 0.72], [10.522, 7.07, 4.554], [1.7, 4.854, 5.299], [10.206, 5.899, 6.798], [9.958, 7.8, 2.206], [5.247, 0.03, 3.604], [10.497, 2.3, 8.161], [6.06, 3.548, 5.785], [9.577, 3.852, 5.571], [4.859, 0.009, 10.376], [3.626, 2.628, 4.97], [7.738, 9.924, 4.772], [1.574, 1.988, 9.881], [2.444, 0.257, 5.692], [6.446, 8.136, 6.233], [7.922, 6.13, 5.355], [4.043, 6.018, 5.552], [2.756, 8.808, 10.138], [7.712, 4.075, 7.904], [2.965, 6.782, 8.369], [1.635, 8.206, 6.541], [4.979, 7.903, 2.7], [7.395, 1.944, 4.149], [3.185, 10.205, 1.739], [4.178, 8.605, 5.208], [8.487, 1.383, 6.496], [0.583, 9.86, 3.857], [9.735, 1.776, 3.527]], "Si": [[5.253, 6.491, 1.941], [7.338, 6.816, 6.653], [6.196, 4.248, 7.218]]}}, "run_times": ["melt and quench on the learned potential PET-MAD-S 1.6 (with VASP's single points, to correct its pressure), 6 runs (98 to 101 atoms): 4,480 to 9,635 s each on 4 vCPUs (AMD EPYC, Intel Xeon).", "r²SCAN+rVV10 relaxation in VASP, 6 runs (98 to 101 atoms): 319 to 516 s each on 16 vCPUs (AMD EPYC).", "r²SCAN response to a field in VASP, 4 runs (98 to 101 atoms): 1,283 to 1,733 s each on 16 vCPUs (AMD EPYC, Intel Xeon).", "r²SCAN+rVV10 force constants in VASP, 4 runs (98 to 101 atoms): 677 to 1,317 s each on 16 vCPUs (AMD EPYC, Intel Xeon).", "r²SCAN+rVV10 elastic constants in VASP, 5 runs (98 to 101 atoms): 812 to 1,976 s each on 16 vCPUs (AMD EPYC, Intel Xeon).", "HSE06 levels in VASP, 4 runs (98 to 101 atoms): 201 to 386 s each on 16 vCPUs (AMD EPYC, Intel Xeon).", "r²SCAN optical spectrum in VASP, 4 runs (98 to 101 atoms): 515 to 937 s each on 16 vCPUs (AMD EPYC, Intel Xeon).", "r²SCAN+rVV10 elastic constants in VASP, with no result: 1,331 s on 16 vCPUs (AMD EPYC)."]}